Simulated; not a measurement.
{"formula": "GdAg2FeO4", "space_group": "P-3m1", "property": "Mössbauer parameters", "of": {"nucleus": "155Gd"}, "method": {"name": "r²SCAN", "program": "dft", "known_error": "In our tests its isomer shifts missed 17 measured ones by 0.02 mm/s on average, of a range of 0.7."}, "notes": ["The parameters are for atoms at rest. Velocities are for the γ ray of 86.5 keV. They are calculated without the U, on the structure and in the magnetic order that r²SCAN+U gave. The coupling is eQVzz, for the ground level's tabulated quadrupole moment Q of +1270 mb (Stone, IAEA, INDC(NDS)-0833, 2021).", "The isomer shift is against a source in SmPd₃, from the density at the nucleus by a straight line that is fitted to the measured shifts of 17 sites. Thirteen of those sites are in closely related silicides, and none is in an oxide. In our tests on three metals, Vzz was 0.4 to 1.6 times the measured one.", "Spin–orbit coupling is left out, which can move the gradients at and beside Gd. In our tests it moved some heavy elements' by next to nothing, and Bi's in Bi₂Se₃ by over half.", "The gradients are those of the magnetic state, whose order, uneven filling of the orbitals or slight distortion can give a site a gradient or an asymmetry that the structure's symmetry forbids.", "The remaining notes are on the crystal's structure and ground state.", "In our tests on oxides, the gap in r²SCAN with a U missed measured ones by 0.5 eV on average, and was about as often too wide as too narrow.", "r²SCAN+U can choose the wrong magnetic order, or give one to a crystal that really has none."], "caution": "The crystal's structure or ground state is in some doubt; see the notes after the results.", "values": {"sites": {"Gd": {"isomer_shift_mm_per_s": 0.42, "quadrupole_coupling_mm_per_s": 3.43, "Vzz_1e21_V_per_m2": 7.8, "asymmetry": 0.07, "Vzz_axis": "along c"}}}, "structure": {"cell": {"a": 3.327, "c": 12.442}, "sites": [["Ag", "2d", "1/3", "2/3", 0.2611], ["Gd", "1a", 0, 0, 0], ["Fe", "1b", 0, 0, 0.5], ["O", "2d", "1/3", "2/3", 0.095], ["O", "2d", "1/3", "2/3", 0.4274]], "relaxed_in": "r²SCAN+U (U = 2.5 eV on Fe)", "starting_structure": "a calculated one from the Open Quantum Materials Database"}, "ground_state": {"method": "r²SCAN+U", "program": "dft", "energy_above_hull_meV_per_atom": 146, "magnetic_order": "antiferromagnetic"}, "notes_on_the_results": {"notes": ["No hyperfine field is given, since in our tests at Eu and Gd its contact part was 3 to 8 times the whole measured field.", "The remaining notes are on the crystal's structure and ground state.", "A non-collinear magnetic order, of which none was calculated, is likely to be lower.", "In its magnetic order, a distortion shifts atoms by up to 0.02 Å, which is averaged out in the structure that is given."]}, "run_times": {"this_property": ["r²SCAN single point, 2 runs (32 atoms, spin-polarised): 14 s (24 k-points) and 97 s (80 k-points) on 16 vCPUs (Intel Xeon).", "r²SCAN single point with electric field gradients (32 atoms, 80 k-points, spin-polarised): 35 s on 16 vCPUs (AMD EPYC).", "Together these used 39 vCPU-minutes."]}}